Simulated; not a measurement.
{"material": "amorphous Ge₁₄Se₆₅S₂₁", "family": "selector and phase-change alloys", "design": {"base": "Se", "second": "S", "second_percent": 21, "third": "Ge", "third_percent": 14, "fourth": null, "fourth_percent": 0}, "nominal_atomic_percent": {"Ge": 14.0, "S": 21.0, "Se": 65.0}, "method": "One cell of this glass, which learned potentials quenched from the melt and DFT then relaxed. One cell's values scatter about the glass's. The melts were cooled under a load, which was chosen to bring six trial glasses near their measured densities. So fast a quench leaves more disorder than a real glass has, and the composition may really crystallise or unmix. VASP then calculated the cells in r²SCAN+rVV10 at one k-point, without spin. A cell counts as relaxed if no force is over 0.15 eV/Å. A learned potential proposes how the ions follow a strain or a field, and directions in which it slides are pinned. That can leave one cell's modulus a fifth too high. The moduli are Voigt's averages, an upper bound. Neighbours are counted within 0.4 Å of the sum of their covalent radii but not across four-membered rings, and their means are over the atoms. The mean bond length averages each kind of bond's median. The formation energy is from the elements' crystals and molecules, whose runs had their own cutoff and k-meshes, with no correction. The electrons' responses are plain r²SCAN's. The spectrum is of independent electrons on a finer mesh, with the empty bands raised by HSE06's shift. Tauc's line is fitted where α is 100,000 to 400,000 per cm. The index is at 1550 nm, from that spectrum alone. The index leaves out the defects' absorption, below the Tauc gap or under 0.25 eV in r²SCAN. A nearly gapless cell's index can be a fifth from the others'.", "check_against_measurements": {"summary": "Against measurements on chalcogenide films and glasses, this method's mean error, and its root-mean-square error in a change, were: density 3% low and 4% (32 cases, and 1 with no value); Young's modulus 14% low and 20% (32 cases); index 7% high and 11% (18 cases); dielectric constant κ 4% high and 24% (8 cases, and 2 with no value); Tauc gap 22% low and 29% (27 cases). Over amorphous materials of all sorts, they were 1% high and 2% for 50 bond lengths, and 1% high and 13% for 53 coordination numbers. Between like materials the Tauc gap did no better than predicting no change. There were too few cases to judge dielectric constant κ. No formation energy or thermal conductivity was compared.", "properties": {"density": {"bar": "met", "least_change_taken_as_resolved": "10%"}, "Young's modulus": {"bar": "missed, with an error in a change of 20%, against a bar of 13% and 44% for predicting no change", "least_change_taken_as_resolved": "22%"}, "refractive index": {"bar": "missed, with an error in a change of 11%, against a bar of 3.5% and 22% for predicting no change", "least_change_taken_as_resolved": "13%"}, "mean bond length": {"bar": "missed, with an error in a change of 2.7% among films, against a bar of 2% and 22% for predicting no change", "least_change_taken_as_resolved": "4%"}, "mean coordination number": {"bar": "missed, with an error in a change of 13% (15% among films), against a bar of 10% and 69% for predicting no change", "least_change_taken_as_resolved": "17%"}}, "failed": {"Tauc gap, between like materials": "an error in a change of 29%, against a bar of 9% and 24% for predicting no change"}}, "atoms_in_the_cell": {"Ge": 14, "S": 21, "Se": 65}, "density_g_per_cm3": 3.646, "youngs_modulus_gpa": 9.845, "mean_coordination": 2.28, "mean_bond_length_angstrom": 2.316, "formation_energy_ev_per_atom": -0.037, "static_dielectric_constant": 6.397, "refractive_index": 2.33, "tauc_gap_ev": 1.775, "bulk_modulus_gpa": 8.599, "shear_modulus_gpa": 3.76, "electronic_dielectric_constant": 5.42, "hse06_gap_between_levels_at_gamma_ev": 2.142, "failures": [], "structure_from_the_learned_potential": {"cubic_cell_side_angstrom": 14.473, "positions_angstrom": {"Ge": [[3.753, 10.114, 8.592], [9.127, 3.929, 6.523], [3.626, 9.795, 1.531], [3.858, 13.656, 9.601], [7.98, 1.381, 4.731], [2.605, 12.791, 6.384], [14.349, 7.084, 8.046], [10.928, 5.617, 8.219], [1.607, 13.543, 2.929], [13.333, 13.844, 6.703], [14.079, 1.71, 1.588], [6.94, 9.926, 0.425], [12.546, 13.412, 3.311], [12.725, 13.085, 9.811]], "S": [[8.669, 3.484, 4.394], [1.702, 7.984, 13.876], [2.936, 2.125, 11.097], [1.056, 14.348, 6.74], [12.62, 9.591, 13.643], [0.335, 12.271, 9.842], [7.439, 7.155, 10.445], [8.796, 0.698, 6.707], [14.414, 12.189, 3.52], [1.162, 4.356, 5.397], [10.005, 3.378, 1.168], [3.292, 6.836, 3.576], [11.991, 13.503, 11.875], [6.553, 12.325, 12.844], [11.465, 2.954, 10.667], [8.521, 9.282, 3.594], [12.604, 0.418, 8.536], [5.92, 10.152, 5.675], [13.228, 3.714, 2.194], [5.915, 10.389, 12.93], [4.374, 13.632, 7.431]], "Se": [[5.171, 4.754, 13.807], [5.723, 4.514, 1.618], [6.056, 9.967, 7.873], [9.782, 12.132, 5.33], [0.756, 8.38, 9.863], [5.076, 0.923, 2.69], [2.637, 8.925, 3.569], [5.582, 11.003, 2.044], [14.423, 11.078, 11.665], [10.643, 8.525, 10.942], [3.721, 11.474, 10.519], [9.016, 11.138, 0.436], [12.066, 7.634, 7.79], [1.943, 11.037, 0.35], [5.608, 1.302, 4.957], [8.795, 6.133, 7.255], [2.864, 4.638, 13.794], [5.711, 0.404, 10.431], [11.082, 5.12, 10.603], [3.043, 8.011, 9.479], [4.188, 3.557, 7.109], [6.966, 7.552, 0.697], [0.344, 3.381, 7.198], [7.818, 2.375, 7.775], [9.8, 6.196, 2.762], [3.835, 7.919, 0.066], [14.211, 5.927, 4.83], [5.423, 4.786, 5.509], [11.069, 11.552, 3.463], [2.717, 2.41, 0.163], [0.604, 4.986, 8.899], [11.446, 3.699, 6.922], [12.037, 4.052, 0.4], [8.737, 12.076, 12.74], [0.457, 6.914, 0.892], [4.315, 5.061, 8.898], [2.049, 10.599, 7.017], [14.067, 8.619, 2.246], [9.085, 1.365, 12.964], [7.823, 12.663, 4.151], [11.382, 11.475, 8.701], [6.724, 8.356, 4.644], [1.867, 0.326, 10.407], [12.34, 0.112, 1.264], [12.785, 11.497, 6.809], [6.548, 2.299, 1.547], [8.867, 3.598, 13.812], [9.529, 1.877, 10.727], [13.811, 12.882, 13.031], [11.991, 9.122, 1.215], [9.289, 7.051, 0.676], [3.456, 12.758, 4.165], [12.268, 0.578, 4.981], [4.299, 6.822, 5.611], [10.282, 8.136, 4.085], [8.542, 8.162, 12.014], [5.524, 4.15, 10.691], [12.245, 7.748, 12.436], [4.498, 1.181, 12.334], [2.437, 13.275, 0.714], [7.727, 4.928, 10.572], [0.591, 1.89, 13.878], [0.68, 7.791, 5.924], [1.175, 1.348, 3.317], [8.689, 0.017, 2.958]]}}, "structure_relaxed_by_dft": {"cubic_cell_side_angstrom": 14.593, "positions_angstrom": {"Ge": [[3.816, 10.241, 8.645], [9.148, 3.971, 6.567], [3.402, 9.752, 1.305], [4.112, 13.738, 9.892], [7.976, 1.397, 4.822], [2.636, 13.073, 6.606], [14.457, 7.268, 7.852], [11.046, 5.734, 8.138], [1.526, 13.709, 3.207], [13.489, 13.959, 6.881], [14.149, 1.732, 1.865], [6.807, 10.109, 0.446], [12.619, 13.471, 3.555], [12.995, 13.146, 9.983]], "S": [[8.745, 3.479, 4.426], [1.451, 8.388, 13.358], [3.805, 1.729, 12.286], [1.062, 14.582, 7.064], [12.466, 9.823, 13.452], [0.596, 12.674, 10.111], [7.197, 7.172, 10.227], [8.764, 0.763, 6.826], [14.519, 12.326, 3.94], [1.257, 4.56, 5.15], [10.041, 3.223, 1.04], [3.597, 6.578, 3.511], [12.095, 13.338, 12.014], [7.582, 12.244, 12.592], [11.972, 3.319, 10.624], [8.195, 9.337, 3.552], [12.676, 0.35, 8.707], [5.856, 10.361, 5.758], [13.157, 3.717, 2.342], [6.231, 10.739, 12.924], [4.381, 13.974, 7.671]], "Se": [[5.231, 4.636, 14.089], [6.181, 4.36, 1.62], [6.11, 10.238, 7.946], [9.876, 12.037, 5.46], [0.781, 8.465, 9.719], [5.108, 0.875, 2.761], [2.43, 8.37, 3.026], [5.251, 11.065, 1.975], [0.432, 11.536, 12.002], [10.422, 8.72, 10.658], [3.822, 11.495, 10.642], [8.917, 11.107, 0.91], [12.17, 7.69, 7.453], [1.379, 11.015, 0.967], [5.592, 1.509, 4.979], [8.896, 6.231, 7.189], [2.988, 5.182, 0.059], [6.199, 0.121, 10.476], [11.211, 5.382, 10.533], [3.074, 8.058, 9.315], [4.287, 3.688, 7.315], [6.65, 7.713, 0.385], [0.294, 3.572, 6.856], [7.791, 2.474, 7.858], [9.425, 6.271, 2.387], [3.609, 8.383, 13.898], [14.484, 6.172, 4.579], [5.551, 5.455, 6.358], [11.216, 11.52, 3.627], [2.363, 3.349, 1.325], [0.592, 5.131, 8.612], [11.464, 3.692, 6.999], [12.107, 4.023, 0.465], [9.472, 11.309, 13.204], [0.223, 6.963, 14.532], [3.86, 4.527, 9.438], [2.135, 10.822, 7.097], [13.973, 8.275, 1.679], [9.767, 1.338, 12.737], [7.917, 12.683, 4.312], [11.87, 11.369, 8.896], [6.454, 8.512, 4.711], [2.448, 0.291, 11.246], [12.531, 0.016, 1.466], [13.186, 11.584, 6.94], [6.678, 2.077, 1.511], [9.0, 3.372, 13.758], [10.152, 2.051, 10.567], [13.961, 13.195, 13.254], [11.876, 9.101, 0.835], [8.963, 7.153, 0.289], [3.465, 13.052, 4.369], [12.233, 0.495, 5.217], [3.91, 6.977, 5.758], [9.99, 8.126, 3.77], [8.31, 8.31, 11.719], [5.575, 3.887, 10.932], [12.138, 8.055, 12.109], [5.581, 0.52, 12.717], [2.009, 13.277, 0.897], [7.561, 4.969, 10.3], [0.985, 1.925, 14.568], [0.746, 8.046, 5.791], [1.028, 1.366, 3.707], [8.759, 14.533, 3.142]]}}, "run_times": ["melt and quench on a learned NEP in LAMMPS, and an anneal on PET-MAD-S 1.6, 6 runs (100 atoms): 856 to 919 s each on 4 vCPUs (AMD EPYC).", "r²SCAN+rVV10 relaxation in VASP, 6 runs (100 atoms): 523 to 2,269 s each on 16 vCPUs (AMD EPYC, Intel Xeon).", "r²SCAN response to a field in VASP, 4 runs (100 atoms): 1,241 to 2,658 s each on 16 vCPUs (AMD EPYC, Intel Xeon).", "r²SCAN+rVV10 force constants in VASP, 4 runs (100 atoms): 645 to 977 s each on 16 vCPUs (AMD EPYC).", "r²SCAN+rVV10 elastic constants in VASP, 6 runs (100 atoms): 992 to 1,893 s each on 16 vCPUs (AMD EPYC, Intel Xeon).", "HSE06 levels in VASP, 4 runs (100 atoms): 175 to 280 s each on 16 vCPUs (AMD EPYC, Intel Xeon).", "r²SCAN optical spectrum in VASP, 4 runs (100 atoms): 533 to 637 s each on 16 vCPUs (AMD EPYC, Intel Xeon)."]}